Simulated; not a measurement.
{"formula": "KNaLaCl5", "space_group": "C2/c", "property": "effective masses", "method": {"name": "r²SCAN+rVV10 without spin–orbit coupling or phonons, as the bare bands' conductivity masses, averaged over each edge's carriers at 300 K", "program": "The DFT code and BoltzTraP2 26.3.1"}, "notes": ["A carrier's mass is the harmonic mean over directions.", "The distance to the next band is the least at one k-point, among the states within 0.1 eV of the edge.", "A density-of-states mass gives the effective density of states at 300 K, and can lie under the conductivity mass where a band isn't parabolic.", "Values are capped at 50 mₑ. A heavier mass is only rough, and the interpolation's noise can make it far too light.", "Coordinates of k are in the reciprocal axes of the conventional cell.", "The remaining notes are on the crystal's structure and ground state.", "The gap of a halide in r²SCAN+rVV10 is typically 25 to 35% too narrow, by our tests."], "caution": "Some of these results are doubtful; see the notes after them.", "values": {"electron_mass_mₑ": "over 50", "electron_masses_by_direction_mₑ": {"along c": 35, "normal to the bc plane": "over 50", "along b": "over 50"}, "electron_density_of_states_mass_mₑ": 33, "effective_density_of_conduction_states_at_300_K_per_cm3": 4.8e+21, "conduction_bottom_at": "zone-boundary point k = (0, 1, 0)", "distance_to_the_next_conduction_band_eV": 0.0, "hole_mass_mₑ": 4.2, "hole_masses_by_direction_mₑ": {"at 2° from [10−1]": 1.5, "along b": 26, "at 10° from [101]": 38}, "hole_density_of_states_mass_mₑ": 6.1, "effective_density_of_valence_states_at_300_K_per_cm3": 3.7e+20, "valence_top_at": "Γ", "distance_to_the_next_valence_band_eV": 0.02}, "structure": {"cell": {"a": 8.57, "b": 12.734, "c": 9.798, "beta": 106.9}, "sites": [["K", "4e", 0, 0.3686, 0.25], ["Na", "4e", 0, 0.678, 0.25], ["La", "4a", 0, 0, 0], ["Cl", "4e", 0, 0.11, 0.25], ["Cl", "8f", 0.1398, 0.1836, 0.6283], ["Cl", "8f", 0.179, 0.4368, 0.9659]], "relaxed_in": "r²SCAN+rVV10", "starting_structure": "a calculated one from the Alexandria database"}, "ground_state": {"method": "r²SCAN+rVV10", "program": "dft", "energy_above_hull_meV_per_atom": 125, "magnetic_order": "none"}, "notes_on_the_results": {"notes": ["Electrons, whose edge lies at the zone-boundary point k = (0, 1, 0): 35.1 mₑ along c, 1400 normal to the bc plane and 1600 along b, with a harmonic mean of 100. Their density-of-states mass, with all bands and valleys, is 33.1 mₑ. At the edge's own wavevector, the next band lies 0.02 eV higher. Among the states within 0.1 eV of the edge, that vertical distance falls to zero.", "HSE06 puts the conduction bottom at Γ, so the electrons' masses may differ from these."], "on_the_method": {"known_error": "We have no test on bands as narrow as its electrons' and holes', whose masses depend strongly on the functional, and whose real carriers often hop as small polarons."}}, "run_times": {"this_property": ["r²SCAN+rVV10 single point with band energies, 6 runs (16 atoms, 3×3×3 k-mesh): from 12 s (bands at 35 k-points) to 76 s (bands at 320 k-points) on 16 vCPUs (Intel Xeon), summing to 3.0 min.", "r²SCAN+rVV10 single point with band energies (16 atoms, 3×3×3 k-mesh, bands at 1 k-point): 15 s on 4 vCPUs (Intel Xeon).", "BoltzTraP2, band interpolation and Boltzmann transport (16 atoms, 25 bands, 559 irreducible k-points): 27 s on 4 vCPUs (AMD EPYC).", "Together these used 50 vCPU-minutes."]}}